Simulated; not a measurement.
{"formula": "Sc2Pd5Zn", "space_group": "Pbam", "property": "orbital make-up of the electronic states", "method": {"name": "r²SCAN, with Löwdin's projections of the states", "program": "our DFT code", "known_error": "In our tests on 61 crystals, our DFT code and VASP agreed within 0.05 eV on a centre and 1 point on a share nine times in ten, but another choice of orbitals often changes a share by 10 to 60% of itself, and typically moves a centre by 0.1 eV, or by 0.3 for an early metal's d and 0.7 for a metal's p."}, "notes": ["Our DFT code projects the states on free atoms' orbitals, made orthogonal by Löwdin's method, and our own script averages over energy, so counts and shares are approximate.", "A shell's centre is the mean energy of the middle 80% of its filled states, over all its element's atoms, and its marks are the means around their 10% and 90% points. Its count includes its share of the bonds, so a formally empty shell has one too.", "In our tests against measurement (in arXiv:1505.05245 and arXiv:2007.11150), r²SCAN put the d states of Zn and Cd 1.6 to 3.2 eV too high.", "Energies are from the Fermi level, and states are counted down to −12 eV, or −17 for Sc 3d and Zn 3d. A shell may have gaps between its marks, so its centre is a mean and needn't be a level. Weight in a distant band can pull a mark far out, and the centre too.", "Densities of states are of both spins, and are converged to about 5%, except beside narrow peaks and in dips. Those at the Fermi level are averaged over about 0.1 eV, so beside a steep edge they take in its tail.", "The d shell of Sc is wide enough to take in part of the neighbours' states, so its weight in the filled states and at the Fermi level can be too high."], "caution": "Some of these results are doubtful; see the notes after them.", "values": {"filled_shells": {"Sc 3d": {"electrons_per_atom": 1.8, "centre_eV": -3.52, "lower_mark_eV": -5.6, "upper_mark_eV": -1.1}, "Pd 4d": {"electrons_per_atom": 9.3, "centre_eV": -3.92, "lower_mark_eV": -5.4, "upper_mark_eV": -2.3}, "Zn 3d": {"electrons_per_atom": 10.0, "centre_eV": -7.79, "lower_mark_eV": -7.9, "upper_mark_eV": -7.3}}, "states_at_the_fermi_level_per_eV_per_atom": 0.16, "mean_states_per_eV_per_atom_in_ranges_from_the_fermi_level": {"−1.5 to 0 eV": 0.17, "−0.3 to 0 eV": 0.096, "0 to 0.3 eV": 0.35, "0 to 1.5 eV": 0.98}, "shares_at_the_fermi_level_percent": {"Sc 3d": 23, "Pd 4d": 17, "the rest": 59}, "states_at_the_fermi_level_per_eV_per_atom_of_its_element": {"Sc 3d": 0.15, "Pd 4d": 0.046, "Zn 3d": 0.004}}, "structure": {"cell": {"a": 5.576, "b": 11.004, "c": 4.047}, "sites": [["Sc", "4g", 0.2033, 0.1366, 0], ["Pd", "2b", 0, 0, 0.5], ["Pd", "4g", 0.2072, 0.3877, 0], ["Pd", "4h", 0.0467, 0.7457, 0.5], ["Zn", "2d", 0, 0.5, 0.5]], "relaxed_in": "r²SCAN", "starting_structure": "a guess, made by putting other elements into another crystal's structure, and relaxing or resizing it with learned potentials"}, "ground_state": {"method": "r²SCAN", "program": "our DFT code", "energy_above_hull_meV_per_atom": 0, "magnetic_order": "none"}, "notes_on_the_results": {"notes": ["Within 1.5 eV of the Fermi level the density of states, per eV and atom and averaged over about 0.1 eV, is highest (1.74) at +1.45 eV. Within 1.5 eV of the Fermi level it is lowest (0.077) at −0.35 eV.", "The rest of the states lies in shells that aren't named, such as most elements' outer s, or in no orbital, as between the atoms. At the Fermi level it is so large that the named shells are a poor description. Most metals' empty p shells aren't projected on, so their neighbours' counts and shares take in part of that weight."]}, "run_times": {"this_property": ["Our DFT code, r²SCAN single point with density of states (16 atoms, 252 k-points, 1,152-point k-mesh for the density of states): 56 s on 16 vCPUs (AMD EPYC)."]}}